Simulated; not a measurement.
{"formula": "Ti4CuZn5", "space_group": "P4/mmm", "property": "plasma frequency and Fermi velocity", "method": {"name": "r²SCAN", "program": "The DFT code and BoltzTraP2 26.3.1", "known_error": "In our tests on 28 metals, its plasma frequencies missed the measured ones by 13% in the median and were mostly too high, most of all in the magnets Fe and FeSn, at 1.7 and 2.6 times the measured."}, "notes": ["BoltzTraP2 interpolated the bands from 165 irreducible k-points. The sums over the Fermi surface are at 300 K, without spin–orbit coupling. The plasma frequency is Drude's, unscreened. All electrons are taken to have one mean free path λ, which isn't calculated. Correlations that make electrons heavier are left out.", "These are the figures of the magnetic order that is given, and can change much with that order.", "The remaining notes are on the crystal's structure and ground state.", "r²SCAN can give a metal moments that are too large, or that the real one lacks, and can choose the wrong order."], "caution": "The crystal's structure or ground state is in some doubt; see the notes after the results.", "structure": {"cell": {"a": 2.802, "c": 18.819}, "sites": [["Ti", "2g", 0, 0, 0.1893], ["Ti", "2g", 0, 0, 0.3967], ["Cu", "1a", 0, 0, 0], ["Zn", "1d", 0.5, 0.5, 0.5], ["Zn", "2h", 0.5, 0.5, 0.0844], ["Zn", "2h", 0.5, 0.5, 0.2926]], "relaxed_in": "r²SCAN", "starting_structure": "a calculated one from the Alexandria database"}, "values": {"plasma_frequency_eV": 4.58, "rms_fermi_velocity_1e5_m_per_s": 5.2, "resistivity_times_mean_free_path_1e-16_ohm_m2": 13.0, "lowest_plasma_frequency_eV": 3.13, "highest_plasma_frequency_eV": 5.15, "resistivity_times_mean_free_path_along_best_axis_1e-16_ohm_m2": 10.4, "resistivity_times_mean_free_path_along_worst_axis_1e-16_ohm_m2": 25.4, "spin_polarisation_of_current_percent": 3}, "ground_state": {"method": "r²SCAN", "program": "dft", "energy_above_hull_meV_per_atom": 22, "magnetic_order": "ferrimagnetic", "kind_of_order_is_decided_in_this_method": false}, "notes_on_the_results": {"notes": ["The plasma frequency is 5.15 eV in the ab plane and 3.13 along c, with a root mean square of 4.58.", "The resistivity times λ is 10.4 × 10⁻¹⁶ Ω m² in the ab plane and 25.4 along c, with a harmonic mean of 13.0.", "The mean plasma frequency is 3.28 eV for the majority spin and 3.19 eV for the minority spin, which add in squares. In these sums the two spins have 0.23 and 0.21 states per eV and atom, with root-mean-square velocities of 5.18 and 5.21 × 10⁵ m/s. With one relaxation time, the current's spin polarisation is 3%, in favour of the majority spin.", "The remaining notes are on the crystal's structure and ground state.", "The magnetic order is undecided, since the lowest states are too close to rank with confidence."]}, "run_times": {"this_property": ["r²SCAN single point with band energies, 3 runs (10 atoms, 676 k-points, spin-polarised): from 15 s (bands at 77 k-points) to 29 s (bands at 320 k-points) on 16 vCPUs (AMD EPYC), summing to 65 s.", "BoltzTraP2, band interpolation and Boltzmann transport, 2 runs (10 atoms): 12 s (15 bands, 77 irreducible k-points) and 16 s (16 bands, 165 irreducible k-points) on 4 vCPUs (Intel Xeon).", "Together these used 19 vCPU-minutes."]}}